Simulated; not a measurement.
{"formula": "SrNi2Fe2O7", "space_group": "I4/mmm", "property": "orbital make-up of the electronic states", "method": {"name": "r²SCAN+U (U = 2.4 eV on Ni and 2.5 eV on Fe), with Löwdin's projections of the states", "program": "our DFT code", "known_error": "In our tests on eleven compounds of Cr to Ni, VASP's U, which acts on other orbitals than our DFT code's, gave the d states 1 to 9 points more of the valence edge, in one made the lowest empty state another band's, and moved the d states' centre up by up to 0.4 eV and the anion's p down by up to 0.6 in the five where those were compared, while another choice of orbitals often changes a share by 10 to 60% of itself."}, "notes": ["Our DFT code projects the states on free atoms' orbitals, made orthogonal by Löwdin's method, and our own script averages over energy, so counts and shares are approximate.", "A shell's centre is the mean energy of the middle 80% of its filled states, over all its element's atoms, and its marks are the means around their 10% and 90% points. Its count includes its share of the bonds, so a formally empty shell has one too.", "What a shell has below the lowest energy that is counted, as in the 2s bands of N, O and F, is left out, so its count can be short.", "Energies are from the Fermi level, and states are counted down to −12 eV. A shell may have gaps between its marks, so its centre is a mean and needn't be a level. Weight in a distant band can pull a mark far out, and the centre too.", "The U lowers the filled states of the shell that it acts on and raises the empty ones, so these figures depend on its size.", "Densities of states are of both spins, and are converged to about 5%, except beside narrow peaks and in dips. Those at the Fermi level are averaged over about 0.1 eV, so beside a steep edge they take in its tail.", "The rest of the states lies in shells that aren't named, such as most elements' outer s, or in no orbital, as between the atoms. Most metals' empty p shells aren't projected on, so their neighbours' counts and shares take in part of that weight.", "The empty d shell of Sr is projected on for the shares, and not for the counts.", "The d shell of Sr is wide enough to take in part of the neighbours' states, so its weight at the Fermi level can be too high.", "The remaining notes are on the crystal's structure and ground state.", "r²SCAN+U can choose the wrong magnetic order, or give one to a crystal that really has none."], "caution": "The crystal's structure or ground state is in some doubt; see the notes after the results.", "structure": {"cell": {"a": 4.025, "c": 15.767}, "sites": [["Sr", "2a", 0, 0, 0], ["Ni", "4d", 0, 0.5, 0.25], ["Fe", "4e", 0, 0, 0.3832], ["O", "2b", 0, 0, 0.5], ["O", "4e", 0, 0, 0.2601], ["O", "8g", 0, 0.5, 0.1229]], "relaxed_in": "r²SCAN+U (U = 2.4 eV on Ni and 2.5 eV on Fe)", "starting_structure": "a calculated one from the Alexandria database"}, "values": {"filled_shells": {"Ni 3d": {"electrons_per_atom": 8.1, "centre_eV": -3.33, "lower_mark_eV": -6.0, "upper_mark_eV": -1.4}, "Fe 3d": {"electrons_per_atom": 5.6, "centre_eV": -6.06, "lower_mark_eV": -7.7, "upper_mark_eV": -2.2}, "O 2p": {"electrons_per_atom": 5.1, "centre_eV": -3.21, "lower_mark_eV": -6.4, "upper_mark_eV": -0.9}}, "states_at_the_fermi_level_per_eV_per_atom": 0.19, "mean_states_per_eV_per_atom_in_ranges_from_the_fermi_level": {"−1.5 to 0 eV": 0.56, "−0.3 to 0 eV": 0.25, "0 to 0.3 eV": 0.24, "0 to 1.5 eV": 0.11}, "shares_at_the_fermi_level_percent": {"O 2p": 68, "Ni 3d": 16, "Fe 3d": 12, "Sr 4d": 1, "the rest": 4}, "states_at_the_fermi_level_per_eV_per_atom_of_its_element": {"Sr 4d": 0.016, "Ni 3d": 0.18, "Fe 3d": 0.14, "O 2p": 0.22}}, "ground_state": {"method": "r²SCAN+U", "program": "our DFT code", "energy_above_hull_meV_per_atom": 90, "magnetic_order": "antiferromagnetic"}, "notes_on_the_results": {"notes": ["Within 1.5 eV of the Fermi level the density of states, per eV and atom and averaged over about 0.1 eV, is highest (0.85) at the lower end of that range. Unaveraged, it is under 0.002, as in a gap or a very light band, from about +1.22 to +1.52 eV.", "The remaining notes are on the crystal's structure and ground state.", "In its magnetic order, a distortion strains the crystal by up to 2.6% and shifts atoms by up to 0.06 Å, which is averaged out in the structure that is given.", "The electrons with a U may settle in several states, and this is the lowest that a search found in this cell.", "The crystal comes out as a metal with its U, which suits insulators: a U favours moments, and an order of charges or orbitals that would open a gap can be missed."]}, "run_times": {"this_property": ["Our DFT code, r²SCAN+U single point with density of states, 2 runs (24 atoms, 405 k-points, 2,601-point k-mesh for the density of states, spin-polarised): 4.5 to 4.7 min each on 16 vCPUs (AMD EPYC).", "Of these, the runs added for the analysis of the shells (methods run: r²SCAN+U) used 72 vCPU-minutes.", "Of these, the runs added for the analysis of the Fermi level (methods run: r²SCAN+U) used 75 vCPU-minutes.", "A calculation may also rest on runs that weren't added for it."]}}